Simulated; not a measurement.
{"formula": "RaYCuFeO5", "space_group": "P4mm", "property": "effective masses", "method": {"name": "r²SCAN+U without spin–orbit coupling or phonons, as the bare bands' conductivity masses, averaged over each edge's carriers at 300 K", "program": "The DFT code and BoltzTraP2 26.3.1", "known_error": "We have no test on magnets, whose masses depend strongly on the functional and the U."}, "notes": ["A carrier's mass is the harmonic mean over directions.", "The distance to the next band is the least at one k-point, among the states within 0.1 eV of the edge.", "Spin–orbit coupling on its heavy atoms can change the masses markedly.", "The moments are held in their order, which a real crystal may have lost at 300 K. Another order, even of nearly the same energy, can halve or double a heavy mass.", "Values are capped at 50 mₑ. A heavier mass is only rough, and the interpolation's noise can make it far too light.", "These masses can depend strongly on the U, and with the same U two codes differed by a quarter in one of our tests. Real carriers in such a crystal may hop as small polarons, which are left out.", "The remaining notes are on the crystal's structure and ground state.", "One compound that might be among its lowest competing phases, Ra₁₄Y₇Cu₂₀O₄₂ (structure by analogy, space group P1, with 83 atoms in its primitive cell), went uncalculated, so the energy above the hull may be too low.", "Nearly all the compounds of Ra from which the hull is built are copies of like elements' compounds, so a missing competing phase is likelier than usual.", "r²SCAN+U can choose the wrong magnetic order, or give one to a crystal that really has none."], "caution": "Some of these results are doubtful; see the notes after them.", "values": {"electron_mass_mₑ": 0.95, "electron_masses_by_direction_mₑ": {"in the ab plane": 0.63, "along c": "over 50"}, "electron_density_of_states_mass_mₑ": 2.2, "effective_density_of_conduction_states_at_300_K_per_cm3": 8.3e+19, "distance_to_the_next_conduction_band_of_its_spin_eV": 1.89, "hole_mass_mₑ": 0.56, "hole_masses_by_direction_mₑ": {"in the ab plane": 0.37, "along c": "over 50"}, "hole_density_of_states_mass_mₑ": 2.5, "effective_density_of_valence_states_at_300_K_per_cm3": 1e+20, "distance_to_the_next_valence_band_of_its_spin_eV": 0.76}, "structure": {"cell": {"a": 3.876, "c": 7.975}, "sites": [["Ra", "1a", 0, 0, 0], ["Y", "1a", 0, 0, 0.4703], ["Cu", "1b", 0.5, 0.5, 0.2687], ["Fe", "1b", 0.5, 0.5, 0.7068], ["O", "1b", 0.5, 0.5, 0.9385], ["O", "2c", 0.5, 0, 0.287], ["O", "2c", 0.5, 0, 0.6406]], "relaxed_in": "r²SCAN+U (U = 2.5 eV on Fe)", "starting_structure": "a guess, made by putting other elements into another crystal's structure, with its cell estimated from like compounds, by learned potentials and a fit to DFT's volumes"}, "ground_state": {"method": "r²SCAN+U", "program": "dft", "energy_above_hull_meV_per_atom": 0, "magnetic_order": "antiferromagnetic"}, "notes_on_the_results": {"notes": ["Electrons: 0.63 mₑ in the ab plane and 1500 along c, with a harmonic mean of 0.95. Their density-of-states mass, with all bands and valleys, is 2.22 mₑ. At the edge's own wavevector, the next band of its spin lies 2.01 eV higher. Among the states within 0.1 eV of the edge, that vertical distance falls to about 1.89 eV.", "Holes: 0.37 mₑ in the ab plane and 2200 along c, with a harmonic mean of 0.56. Their density-of-states mass, with all bands and valleys, is 2.51 mₑ. At the edge's own wavevector, the next band of its spin lies 0.88 eV lower. Among the states within 0.1 eV of the edge, that vertical distance falls to about 0.76 eV.", "The gap of these bands, 0.41 eV, is well under HSE06's, 2.63, but HSE06 can overstate the gaps of such compounds, so either may be the nearer.", "The real crystal may be a metal, without these band edges.", "The magnetic cell is twice as large as the crystal's primitive cell. That folds the bands, so the next band can be the same one, brought from another wavevector.", "The remaining notes are on the crystal's structure and ground state.", "The crystal has moments on Cu, which has no U, and in our tests on such compounds the gap in r²SCAN+U was typically a third of HSE06's."]}, "run_times": {"this_property": ["r²SCAN+U single point with band energies, 6 runs (18 atoms, 147 k-points, spin-polarised): from 59 s (bands at 30 k-points) to 4.4 min (bands at 252 k-points) on 16 vCPUs (Intel Xeon), summing to 15 min.", "r²SCAN+U single point with band energies (18 atoms, 147 k-points, bands at 1 k-point, spin-polarised): 1.7 min on 4 vCPUs (Intel Xeon).", "BoltzTraP2, band interpolation and Boltzmann transport (18 atoms, 4 bands, 657 irreducible k-points): 11 s on 4 vCPUs (Intel Xeon).", "Together these used 4.1 vCPU-hours."]}}